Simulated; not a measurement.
{"formula": "CoTi2Se4", "space_group": "C2/m", "property": "Bader charges", "method": {"name": "r²SCAN, with Bader's analysis of the density", "program": "our DFT code", "known_error": "In our tests on over 100 crystals, our DFT code's and VASP's mean charges of an element differed by 0.01 e in the median, and by about 0.3 e at most, in perchlorates, where our DFT code's match a calculation with all the electrons."}, "notes": ["A Bader charge is not an oxidation state: in a salt it's usually smaller, and in an alloy it also counts how the atoms share the space.", "Our own script averages the atoms' charges, and gives any maximum of the density on a bond between two like atoms of a non-metal or metalloid to those atoms.", "Electrons between the atoms, as in an electride, count as an atom's unless the density has a maximum there.", "The remaining notes are on the crystal's structure and ground state.", "Without a U, r²SCAN can turn an insulating sulfide or selenide with moments into a metal, as r²SCAN did GaV₄S₈ in our tests, though most such metals had no gap in HSE06 either.", "r²SCAN can give a metal moments that are too large, or that the real one lacks, and can choose the wrong order.", "r²SCAN puts the magnetic metals Cr, Fe and Co too low in energy beside many of their compounds, so this crystal's energy above the hull may be too high."], "structure": {"cell": {"a": 13.381, "b": 3.599, "c": 6.224, "beta": 117.61}, "sites": [["Co", "2a", 0, 0, 0], ["Ti", "4i", 0.2494, 0, 0.2649], ["Se", "4i", 0.1181, 0, 0.4538], ["Se", "4i", 0.3757, 0, 0.0429]], "relaxed_in": "r²SCAN", "starting_structure": "a calculated one from the Materials Project"}, "values": {"mean_charges_e": {"Co": 0.63, "Ti": 1.63, "Se": -0.97}, "mean_basin_volumes_Å3": {"Co": 11.5, "Ti": 9.9, "Se": 25.4}}, "ground_state": {"method": "r²SCAN", "program": "our DFT code", "energy_above_hull_meV_per_atom": 25, "magnetic_order": "antiferromagnetic"}, "run_times": {"this_property": ["Our DFT code, r²SCAN single point with Bader charges (14 atoms, 384 k-points, spin-polarised): 2.9 min on 16 vCPUs (Intel Xeon)."]}}